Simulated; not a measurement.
{"formula": "YSnBi", "space_group": "Cmcm", "property": "electric field gradients and quadrupole couplings", "method": {"name": "r²SCAN+rVV10", "program": "dft", "known_error": "In our tests on 74 crystals, 83 quadrupole couplings of various elements lay typically 10% from the measured ones, and within 25% four times in five, though small ones can be far off."}, "notes": ["The gradients are for atoms at rest. Vzz is the tensor's principal value of largest size. A coupling is the size of eQVzz/h, for the isotope's tabulated quadrupole moment Q (Stone, IAEA, INDC(NDS)-0833, 2021, and for Bi arXiv:2503.19488). The gradients are calculated with harder PAW data than usual, which can change the gradients at elements other than Bi by about a tenth.", "Spin–orbit coupling is left out, which can move the gradients at and beside Sn and Bi. In our tests it moved some heavy elements' by next to nothing, and Bi's in Bi₂Se₃ by over half."], "caution": "Some of these results are doubtful; see the notes after them.", "structure": {"cell": {"a": 4.528, "b": 16.796, "c": 4.39}, "sites": [["Y", "4c", 0, 0.1006, 0.25], ["Sn", "4c", 0, 0.4419, 0.25], ["Bi", "4c", 0, 0.7486, 0.25]], "relaxed_in": "r²SCAN+rVV10", "starting_structure": "a calculated one from the Alexandria database"}, "values": {"sites": {"Y": {"Vzz_1e21_V_per_m2": -1.13, "asymmetry": 0.38}, "Sn": {"Vzz_1e21_V_per_m2": -16.9, "asymmetry": 0.92}, "Bi": {"Vzz_1e21_V_per_m2": -59.6, "asymmetry": 0.09, "Vzz_axis": "along b", "isotope": "209Bi", "quadrupole_coupling_size_MHz": 608, "highest_NQR_line_MHz": 101}}}, "ground_state": {"method": "r²SCAN+rVV10", "program": "dft", "energy_above_hull_meV_per_atom": 62, "magnetic_order": "none"}, "notes_on_the_results": {"notes": ["By Löwdin's projections, Bi's p orbital along the axis of Vzz holds 1.30 electrons, and the two across it 1.00 each on average. These counts move charge from anions to cations, so they compare only between sites with like neighbours, and to about 0.03 electron. In our tests such counts followed large changes of a gradient, but not always those of about 10%.", "At Y and Sn, a coarser mesh of k-points may change the gradient by up to a quarter, or by 0.04 × 10²¹ V/m² where it is small.", "Where the asymmetry is near 1, Vzz's sign and axis say little."]}, "run_times": {"this_property": ["r²SCAN+rVV10 single point with electric field gradients, 2 runs (6 atoms, 800 eV cutoff): 27 s (1,188 k-points) and 39 s (2,376 k-points) on 16 vCPUs (AMD EPYC).", "r²SCAN+rVV10 single point (6 atoms, 512 k-points): 23 s on 4 vCPUs (AMD EPYC).", "Together these used 19 vCPU-minutes."]}}